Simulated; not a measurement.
{"material": "ZrO2 with Mg on 3.12% of the cation sites and compensating vacancies on 1.56% of the O sites, as a (001) film at 0% biaxial strain", "series": ["Fluorite oxides with 1 Mg on cation sites and 1 anion vacancy, in a cell of 32 formula units, as a (001) film at 0% strain: the host changes", "ZrO2 with 1 X on cation sites and 1 anion vacancy, in a cell of 32 formula units, as a (001) film at 0% strain: the element X changes", "ZrO2 with n Mg on cation sites and n anion vacancies, in a cell of 32 formula units, as a (001) film at 0% strain: the number n changes", "ZrO2 with 1 Mg on cation sites and 1 anion vacancy, in a cell of 32 formula units, as a (001) film: the strain changes"], "method": "Plane-wave PAW DFT in our DFT code, with static nuclei, in a neutral periodic cell of 32 formula units, Zr31MgO63. Structures were searched with the learned potential PET-MAD, which also proposed the steps, and relaxed on r²SCAN+rVV10's forces at the k-point (¼, ¼, ¼). Values in r²SCAN, PBEsol and LDA are each relaxed again in that functional, on its own lattice, and HSE06's are single points on the r²SCAN+rVV10 structures. Energies, gaps and charges are taken on four k-points that include Γ, after a search for lower electronic states, which also tries spin in the main method, and in the others if the gap is narrow. A gap is between the last filled and the first empty level there, a defect's included. The smooth cutoff is centred at 570 eV, or 510 eV in HSE06. The film is a bulk cell with no surfaces, whose plane is held at this strain from the same composition's stress-free polar phase (positive is tensile). It can stretch and shear out of that plane. The polar phase's long axis is a, its polar and spacer layers alternate along b, and its polar axis is c. Space groups are those of the pure oxides. The starting state was tested for a plateau by relaxing its atoms further, towards 0.001 eV/Å, and then its cell if they moved, and any fall of over 0.5 meV per formula unit was kept. The reversed states and any minimum on a route weren't tested so. The cations are in one fixed quasi-random arrangement. Coordinations are Hoppe's effective ones, with their weighted bond lengths. The dopants' and vacancies' sites aren't searched again in the reversed state, so it can differ in energy. Uniform reversal is a climbing elastic band on which the rows of anions along c are held in step, as is the ions' net shift along a and b. The atoms are otherwise free. A barrier is its top over the starting state. That top wasn't tested for a second unstable direction, so a lower way may lie beside it. The polarisation is half the charge that a reversal moves along c, by Berry phases. Those phases, and the images' and the reversed state's energies, are at (¼, ¼, ¼). The steepest slope is the field along c at which the band's own path would run downhill throughout. Nothing is relaxed in a field, so it only estimates the intrinsic coercive field. Real films switch by nuclei and moving walls, at lower fields. The free path holds no atoms, and its barrier depends on the cell's size. It was searched with PET-MAD, on which its way between the saddles rests. The other methods have only the saddle that is highest in the main one.", "known_errors": ["The checks against measurements give mean differences, for r²SCAN+rVV10 unless another method is named. Our marks were set beforehand. A value's is in brackets, and changes between compositions or stresses have to be within 50% of their size, with 80% going the right way.", "The polarisation by the tetragonal route, against spontaneous ones inferred from Y-doped HfO2 films: 12% off on 3 values (mark 20%). This met our marks.", "That polarisation, against √3 times the remanent one of (111) HfO2 films with Ce, Y or Zr: 2.1 times as large on 5 values (mark 20%); the changes are 46% off; 2 of 2 go the right way. This missed our marks. A remanent value counts only the part of a film that is polar and switches.", "The steepest slope of a uniform reversal's energy against its polarisation, on the route where it's least, against the coercive fields along c of (111) HfO2 films with Ce, Y or Zr: 7.7 times as large on 5 values (mark 50%). This missed our marks. Films switch by nuclei and moving walls.", "Barriers have no measured values. Other dopants weren't checked, nor the effects of vacancies or strain.", "VASP's r²SCAN+rVV10 differs by 4% on 22 barriers (of 74 meV per formula unit on average).", "In undoped crystals, on 24 barriers (of 106 meV per formula unit on average), the differences from the RPA are 5% for r²SCAN+rVV10, 7% for r²SCAN, 5% for PBEsol, 9% for LDA and 12% for HSE06.", "The free path is searched twice, the second time harder, and the lower sound one is kept. ", "Our DFT code warns that the Berry phases' mesh is coarse, but 2×2×4 k-points changed 15 polarisations by 0.3% at most.", "Another quasi-random arrangement of the dopants changed 48 uniform barriers by 11% on average, and 37 meV per formula unit at most."], "doubts": ["Some of these results are doubtful; see the notes after them."], "starting_state": {"r²SCAN+rVV10": {"a_b_c_A": [5.261, 5.059, 5.094], "volume_per_cation_site_A3": 33.89, "by_element": {"Mg": {"coordination": 5.5, "bond_A": 2.108, "bader_charge_e": 1.77}, "Zr": {"coordination": 6.7, "bond_A": 2.143, "bader_charge_e": 2.69}, "O": {"coordination": 3.4, "bond_A": 2.141, "bader_charge_e": -1.35}}, "mean_anion_shifts_from_fluorite_A": {"tetragonal_along_a": 0.347, "polar_along_c": 0.273, "antipolar_along_c": 0.27}, "mean_stress_in_the_plane_GPa": 0.0}, "gap_eV": {"r²SCAN+rVV10": 4.0, "HSE06": 5.14}}, "uniform_reversal": {"by the tetragonal structure": {"motion": "The threefold oxygens go back through their fluorite sites, and the same layers end polar.", "barrier_meV_per_formula_unit": {"r²SCAN+rVV10": 32.5, "r²SCAN": 32.4, "PBEsol": 32.1, "LDA": 28.5, "HSE06": 32.2}, "polarisation_uC_per_cm2": {"r²SCAN+rVV10": 49.4, "r²SCAN": 47.5, "PBEsol": 50.1, "LDA": 51.7}, "steepest_slope_as_a_field_there_and_back_MV_per_cm": {"r²SCAN+rVV10": [8.7, 7.0], "r²SCAN": [8.5, 6.9], "PBEsol": [8.6, 7.0], "LDA": [8.2, 6.8]}, "reversed_state's_energy_meV_per_formula_unit": {"r²SCAN+rVV10": 7.9, "r²SCAN": 7.9, "PBEsol": 7.1, "LDA": 7.3}, "r²SCAN+rVV10": {"tetragonal_minimum": "yes", "anions'_mean_travel_against_the_cations_A": 0.539, "effective_charge_of_an_anion_over_that_travel_e": -1.97, "images": {"charge_switched_uC_per_cm2": [0.0, 6.6, 13.3, 20.4, 27.8, 37.6, 48.2, 60.2, 72.1, 78.4, 85.3, 92.2, 98.8], "energy_meV_per_formula_unit": [0.0, 5.4, 17.3, 28.0, 31.8, 27.0, 22.2, 27.3, 32.5, 30.3, 22.7, 12.8, 7.9], "largest_force_left_eV_per_A": 0.03}}, "top": {"r²SCAN+rVV10": {"a_b_c_A": [5.261, 5.059, 5.095], "angles_deg": [90.0, 89.8, 90.0], "volume_per_cation_site_A3": 33.9, "by_element": {"Mg": {"coordination": 5.4, "bond_A": 2.109, "bader_charge_e": 1.77}, "Zr": {"coordination": 6.3, "bond_A": 2.136, "bader_charge_e": 2.69}, "O": {"coordination": 3.2, "bond_A": 2.135, "bader_charge_e": -1.35}}, "mean_anion_shifts_from_fluorite_A": {"tetragonal_along_a": 0.298, "polar_along_c": -0.114, "antipolar_along_c": -0.099}, "mean_stress_in_the_plane_GPa": -0.1}, "gap_eV": {"r²SCAN+rVV10": 4.36, "HSE06": 5.49}}}, "with the layers changing roles": {"motion": "The spacer layers turn polar as the polar ones turn into spacers. Halfway is the Pbcn structure, or the tetragonal one where the antipolar shift vanishes.", "barrier_meV_per_formula_unit": {"r²SCAN+rVV10": 40.7, "r²SCAN": 38.2, "PBEsol": 39.9, "LDA": 39.4, "HSE06": 37.7}, "polarisation_uC_per_cm2": {"r²SCAN+rVV10": 49.8, "r²SCAN": 47.5, "PBEsol": 50.2, "LDA": 52.0}, "steepest_slope_as_a_field_there_and_back_MV_per_cm": {"r²SCAN+rVV10": [8.5, 6.6], "r²SCAN": [8.3, 6.0], "PBEsol": [8.3, 6.4], "LDA": [8.2, 6.3]}, "reversed_state's_energy_meV_per_formula_unit": {"r²SCAN+rVV10": 18.7, "r²SCAN": 18.2, "PBEsol": 18.9, "LDA": 20.7}, "antipolar_shift_near_halfway_A": {"r²SCAN+rVV10": 0.01, "r²SCAN": 0.01, "PBEsol": 0.01, "LDA": 0.01}, "r²SCAN+rVV10": {"anions'_mean_travel_against_the_cations_A": 0.542, "effective_charge_of_an_anion_over_that_travel_e": -1.97, "images": {"charge_switched_uC_per_cm2": [0.0, 12.5, 28.6, 35.0, 42.0, 48.0, 51.2, 55.6, 61.4, 68.3, 75.5, 88.3, 99.7], "energy_meV_per_formula_unit": [0.0, 15.6, 33.1, 31.0, 26.6, 24.4, 24.6, 26.6, 31.4, 37.6, 40.7, 29.7, 18.7], "largest_force_left_eV_per_A": 0.03}}, "top": {"r²SCAN+rVV10": {"a_b_c_A": [5.261, 5.059, 5.103], "angles_deg": [90.4, 88.6, 90.0], "volume_per_cation_site_A3": 33.94, "by_element": {"Mg": {"coordination": 5.0, "bond_A": 2.084, "bader_charge_e": 1.77}, "Zr": {"coordination": 6.3, "bond_A": 2.131, "bader_charge_e": 2.69}, "O": {"coordination": 3.2, "bond_A": 2.131, "bader_charge_e": -1.35}}, "mean_anion_shifts_from_fluorite_A": {"tetragonal_along_a": 0.31, "polar_along_c": -0.131, "antipolar_along_c": 0.118}, "mean_stress_in_the_plane_GPa": -0.9}, "gap_eV": {"r²SCAN+rVV10": 4.3, "HSE06": 5.42}}}, "across the cation planes": {"motion": "The threefold oxygens go on through a plane of cations, by the Pbcm structure. That moves charge the opposite way to the other two routes.", "barrier_meV_per_formula_unit": {"r²SCAN+rVV10": 127.2, "r²SCAN": 138.6, "PBEsol": 131.5, "LDA": 128.8, "HSE06": 157.5}, "polarisation_uC_per_cm2": {"r²SCAN+rVV10": 65.6, "r²SCAN": 66.9, "PBEsol": 65.4, "LDA": 65.5}, "steepest_slope_as_a_field_there_and_back_MV_per_cm": {"r²SCAN+rVV10": [13.8, 13.8], "r²SCAN": [14.6, 14.5], "PBEsol": [14.4, 14.3], "LDA": [14.6, 14.6]}, "reversed_state's_energy_meV_per_formula_unit": {"r²SCAN+rVV10": 0.0, "r²SCAN": 0.0, "PBEsol": 0.0, "LDA": 0.0}, "r²SCAN+rVV10": {"anions'_mean_travel_against_the_cations_A": 0.706, "effective_charge_of_an_anion_over_that_travel_e": -1.99, "images": {"charge_switched_uC_per_cm2": [0.0, 8.3, 18.6, 31.8, 47.7, 65.5, 83.3, 99.2, 112.5, 122.7, 131.1], "energy_meV_per_formula_unit": [0.0, 8.0, 31.8, 70.0, 109.3, 127.0, 109.3, 70.0, 31.9, 8.0, 0.0], "largest_force_left_eV_per_A": 0.05}}, "top": {"r²SCAN+rVV10": {"a_b_c_A": [5.261, 5.059, 4.988], "volume_per_cation_site_A3": 33.19, "by_element": {"Mg": {"coordination": 5.0, "bond_A": 2.03, "bader_charge_e": 1.76}, "Zr": {"coordination": 6.1, "bond_A": 2.127, "bader_charge_e": 2.67}, "O": {"coordination": 3.1, "bond_A": 2.113, "bader_charge_e": -1.34}}, "mean_anion_shifts_from_fluorite_A": {"tetragonal_along_a": 0.353, "polar_along_c": 0.613, "antipolar_along_c": 0.613}, "mean_stress_in_the_plane_GPa": 0.7}, "gap_eV": {"r²SCAN+rVV10": 3.79, "HSE06": 4.89}}}}, "easiest_uniform_route": {"r²SCAN+rVV10": "by the tetragonal structure", "r²SCAN": "by the tetragonal structure", "PBEsol": "by the tetragonal structure", "LDA": "by the tetragonal structure", "HSE06": "by the tetragonal structure"}, "lowest_free_path_found": {"search": "PET-MAD relaxed 14 paths, towards 3 reversed states. The one that was kept, by its r²SCAN+rVV10 top, began as the route across the cation planes, taken by single rows of oxygen. It has 6 high summits in PET-MAD, of which r²SCAN+rVV10 refined 1.", "barrier_meV_per_formula_unit": {"r²SCAN+rVV10": 29.9, "r²SCAN": 30.5, "PBEsol": 27.7, "LDA": 30.1, "HSE06": 33.1}, "PET-MAD": {"deepest_well_on_the_way_under_both_polar_states_meV_per_formula_unit": 39}, "r²SCAN+rVV10": {"barrier_eV_per_cell": 0.96, "barrier_over_the_lowest_uniform_one": 0.92, "rows_of_oxygen_at_the_top": {"under a fifth of the way": 0, "on their way": 3, "over four fifths of the way": 5}}, "top": {"r²SCAN+rVV10": {"a_b_c_A": [5.261, 5.059, 5.1], "angles_deg": [92.7, 89.9, 90.0], "volume_per_cation_site_A3": 33.89, "by_element": {"Mg": {"coordination": 5.9, "bond_A": 2.123, "bader_charge_e": 1.77}, "Zr": {"coordination": 6.6, "bond_A": 2.14, "bader_charge_e": 2.68}, "O": {"coordination": 3.4, "bond_A": 2.137, "bader_charge_e": -1.35}}, "mean_anion_shifts_from_fluorite_A": {"tetragonal_along_a": 0.286, "polar_along_c": 0.862, "antipolar_along_c": 0.862}, "mean_stress_in_the_plane_GPa": 0.3}, "gap_eV": {"r²SCAN+rVV10": 4.24, "HSE06": 5.38}}}, "changes": {"from": "ZrO2 with Mg on 3.12% of the cation sites and compensating vacancies on 1.56% of the O sites, stress-free", "the barrier to uniform reversal by the tetragonal structure, in meV per formula unit": {"r²SCAN+rVV10": 1.7, "r²SCAN": 1.5, "PBEsol": 2.0, "HSE06": 1.7, "methods_agree_on_the_sign": "too close to tell"}, "the barrier to uniform reversal with the layers changing roles, in meV per formula unit": {"r²SCAN+rVV10": -0.5, "r²SCAN": -1.5, "PBEsol": -0.5, "LDA": 0.3, "HSE06": -1.9, "methods_agree_on_the_sign": "too close to tell"}, "the barrier to uniform reversal across the cation planes, in meV per formula unit": {"r²SCAN+rVV10": 2.3, "r²SCAN": 2.7, "HSE06": 2.5, "methods_agree_on_the_sign": "yes"}, "the barrier on the lowest free path found, in meV per formula unit": {"r²SCAN+rVV10": 1.6, "r²SCAN": 1.5, "PBEsol": 0.0, "LDA": 7.5, "HSE06": 4.3, "methods_agree_on_the_sign": "too close to tell", "note": "The two paths lead to different reversed states, by different routes, which the methods can rank differently."}, "the polarisation that reverses by the tetragonal structure, in μC/cm²": {"r²SCAN+rVV10": 0.1, "r²SCAN": 0.1, "PBEsol": 0.1, "LDA": 0.0, "methods_agree_on_the_sign": "too close to tell"}, "the polarisation that reverses across the cation planes, in μC/cm²": {"r²SCAN+rVV10": 0.0, "r²SCAN": -0.1, "PBEsol": 0.0, "LDA": 0.0, "methods_agree_on_the_sign": "too close to tell"}}, "r²SCAN+rVV10_structure_at_the_top_by_the_tetragonal_structure": {"cell_A": [[10.523, 0.0, 0.0], [0.0, 10.117, 0.0], [0.036, 0.0, 10.19]], "fractional_positions": {"Mg": "0.9972 0.0186 0.0426", "Zr": "0.9910 0.0038 0.5282; 0.0048 0.2414 0.2740; 0.0107 0.2365 0.7832; 0.9910 0.5055 0.0278; 0.9948 0.4922 0.5152; 0.0087 0.7551 0.2690; 0.0205 0.7304 0.7594; 0.2534 0.0026 0.2705; 0.2584 0.0064 0.7821; 0.2409 0.2454 0.0264; 0.2384 0.2473 0.5283; 0.2505 0.5050 0.2758; 0.2636 0.5058 0.7819; 0.2379 0.7526 0.0260; 0.2468 0.7531 0.5226; 0.4949 0.0053 0.0267; 0.4888 0.0078 0.5256; 0.5015 0.2482 0.2744; 0.5078 0.2526 0.7756; 0.4907 0.5079 0.0315; 0.4894 0.5021 0.5220; 0.5056 0.7474 0.2795; 0.5155 0.7468 0.7765; 0.7558 0.0015 0.2681; 0.7447 0.0122 0.7650; 0.7464 0.2419 0.0228; 0.7426 0.2527 0.5183; 0.7538 0.5026 0.2756; 0.7624 0.5063 0.7748; 0.7415 0.7447 0.0330; 0.7509 0.7510 0.5246", "O": "0.1460 0.1274 0.1569; 0.0992 0.1174 0.4018; 0.1437 0.1116 0.6508; 0.1090 0.1115 0.9044; 0.0848 0.3667 0.1314; 0.1523 0.3681 0.3857; 0.0799 0.3520 0.6276; 0.1682 0.3547 0.8735; 0.1419 0.6211 0.1459; 0.1002 0.6201 0.3950; 0.1524 0.6166 0.6483; 0.1108 0.6081 0.8962; 0.0952 0.8699 0.1303; 0.1614 0.8625 0.3759; 0.0898 0.8555 0.6182; 0.1544 0.8552 0.8693; 0.3945 0.1341 0.1465; 0.3478 0.1325 0.3971; 0.3931 0.1388 0.6480; 0.3575 0.1380 0.8989; 0.3343 0.3924 0.1276; 0.4033 0.3877 0.3784; 0.3325 0.3929 0.6275; 0.4179 0.3973 0.8776; 0.3916 0.6369 0.1509; 0.3512 0.6314 0.3974; 0.4037 0.6373 0.6482; 0.3592 0.6407 0.8997; 0.3421 0.8912 0.1257; 0.4085 0.8862 0.3832; 0.3378 0.8935 0.6292; 0.4178 0.8938 0.8756; 0.6437 0.1153 0.1442; 0.5986 0.1192 0.3940; 0.6408 0.1277 0.6430; 0.6037 0.1184 0.8946; 0.5849 0.3593 0.1264; 0.6509 0.3673 0.3806; 0.5852 0.3705 0.6309; 0.6707 0.3577 0.8731; 0.6395 0.6167 0.1539; 0.6020 0.6226 0.4044; 0.6555 0.6297 0.6547; 0.6101 0.6167 0.9031; 0.5911 0.8627 0.1324; 0.6619 0.8636 0.3813; 0.5956 0.8762 0.6355; 0.6779 0.8636 0.8826; 0.8888 0.1415 0.1517; 0.8492 0.1243 0.4007; 0.8912 0.1321 0.6485; 0.8567 0.1140 0.8975; 0.8312 0.3965 0.1206; 0.9000 0.3786 0.3775; 0.8316 0.3914 0.6238; 0.9168 0.3898 0.8767; 0.8918 0.6346 0.1494; 0.8497 0.6262 0.3995; 0.9045 0.6228 0.6427; 0.8644 0.6532 0.8931; 0.8449 0.8885 0.1231; 0.9063 0.8799 0.3895; 0.8515 0.8764 0.6579"}}, "notes_on_the_results": {"doubts": ["In PET-MAD the free path passes through a structure 39 meV per formula unit below both polar states. The barrier that is given counts from the start, and the climb out of that structure is larger."]}, "run_times": ["tighter r²SCAN+rVV10 relaxations of the phases in our DFT code, 6 runs (95 atoms): 39 to 96 s each on 8 vCPUs (AMD EPYC, Intel Xeon).", "one route's r²SCAN+rVV10 relaxations and elastic bands in our DFT code, with starts and steps from PET-MAD, 3 runs (95 atoms): 563 to 875 s each on 8 vCPUs (Intel Xeon).", "a search for paths with PET-MAD, and its r²SCAN+rVV10 saddles in our DFT code, 2 runs (95 atoms): 1,596 to 2,818 s each on 16 vCPUs (AMD EPYC, Intel Xeon).", "r²SCAN+rVV10 single points in our DFT code, with a search for lower electronic states and Bader charges (95 atoms): 1,583 s on 8 vCPUs (Intel Xeon).", "the phases, bands and saddle relaxed again in r²SCAN, in our DFT code, with steps from PET-MAD (95 atoms): 1,749 s on 8 vCPUs (Intel Xeon).", "tighter r²SCAN relaxations of the phases in our DFT code (95 atoms): 207 s on 8 vCPUs (Intel Xeon).", "r²SCAN single points in our DFT code, with a search for lower electronic states (95 atoms): 1,617 s on 8 vCPUs (Intel Xeon).", "the phases, bands and saddle relaxed again in PBEsol, in our DFT code, with steps from PET-MAD (95 atoms): 1,057 s on 8 vCPUs (Intel Xeon).", "tighter PBEsol relaxations of the phases in our DFT code (95 atoms): 243 s on 8 vCPUs (Intel Xeon).", "PBEsol single points in our DFT code, with a search for lower electronic states (95 atoms): 336 s on 8 vCPUs (Intel Xeon).", "the phases, bands and saddle relaxed again in LDA, in our DFT code, with steps from PET-MAD (95 atoms): 1,210 s on 8 vCPUs (Intel Xeon).", "tighter LDA relaxations of the phases in our DFT code (95 atoms): 217 s on 8 vCPUs (Intel Xeon).", "LDA single points in our DFT code, with a search for lower electronic states (95 atoms): 190 s on 8 vCPUs (Intel Xeon).", "HSE06 single points in our DFT code, with a search for lower electronic states (95 atoms): 4,307 s on 16 vCPUs (Intel Xeon).", "r²SCAN+rVV10 single points in our DFT code, with a search for lower electronic states and Berry phases (95 atoms): 1,131 s on 8 vCPUs (AMD EPYC).", "r²SCAN single points in our DFT code, with a search for lower electronic states and Berry phases (95 atoms): 2,375 s on 8 vCPUs (Intel Xeon).", "PBEsol single points in our DFT code, with a search for lower electronic states and Berry phases (95 atoms): 1,041 s on 8 vCPUs (Intel Xeon).", "LDA single points in our DFT code, with a search for lower electronic states and Berry phases (95 atoms): 523 s on 8 vCPUs (Intel Xeon)."]}